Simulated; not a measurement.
{"formula": "Fe3Sb", "space_group": "Fm-3m", "property": "relaxed structure and formation energy", "method": {"name": "r²SCAN", "program": "dft", "known_error": "On magnetic metals in our tests, it missed measured formation enthalpies by 0.08 eV per atom and volumes by 2% on average. Its competing phases and elements may have used any of our builds. Put on one zero, their energies agreed within 0.13 meV per atom in nine of ten, but about one magnetic run in fifty ended in another state."}, "notes": ["A learned potential took the relaxation's first steps, and DFT finished it. No distortion of lower symmetry was looked for, except any that an order of spins or orbitals brings, so the crystal may be unstable against one.", "The values with spin–orbit coupling rest on a further run, with no atom moved and the spins started along c. All the others leave it out.", "The hull is built from a list of measured and predicted phases of these elements, in the same method. Most of those were relaxed by a learned potential and then loosely by DFT, which in a few left the potential's cell as it was.", "In our tests the cohesive energies of 22 transition metals missed by 0.4 eV per atom on average, and a compound carries its elements' errors in proportion.", "The states at the Fermi level are averaged over about 0.1 eV.", "A label such as Fe1 counts that element's sites, in the structure's order.", "r²SCAN puts the magnetic metals Cr, Fe and Co too low in energy beside many of their compounds, so one that has been made can seem unstable, most of all where that element is among its competing phases. In our tests, the formation energies of CoSb, Co₂P, Zr₂Co, HfCo₂, FeGe, FeSi and Cr₃Si lay about 0.1 to 0.2 eV per atom above measured ones, but those of Pt's alloys with Cr or Fe (CrPt₃, FePt, FePt₃ and Fe₃Pt) lay about as far below.", "r²SCAN can give a metal moments that are too large, or that the real one lacks, and can choose the wrong order."], "values": {"formation_energy_eV_per_atom": 0.15, "energy_above_hull_meV_per_atom": 150, "cohesive_energy_eV_per_atom": 3.99, "band_gap_eV": 0.0, "states_at_fermi_level_per_eV_per_atom": 0.71, "unenhanced_sommerfeld_coefficient_mJ_per_K2_per_mol_of_atoms": 1.68, "density_g_per_cm3": 8.88, "volume_Å3_per_atom": 13.53, "magnetic_order": "ferromagnetic", "kind_of_order_is_decided_in_this_method": true, "net_moment_μB_per_formula_unit": 7.29, "formation_energy_with_spin_orbit_eV_per_atom": 0.153, "band_gap_with_spin_orbit_eV": 0.0, "states_at_fermi_level_with_spin_orbit_per_eV_per_atom": 0.7, "dimensions_of_bonding": 3, "is_polar": false, "nearest_neighbours_Å": {"Fe–Fe": 2.6, "Fe–Sb": 2.6}, "neighbours": {"Fe1": "8 Fe at 2.60 Å and 6 Sb at 3.00 Å", "Fe2": "10 Fe (4 at 2.60 and 6 at 3.00 Å) and 4 Sb at 2.60 Å", "Sb": "14 Fe (8 at 2.60 and 6 at 3.00 Å)"}, "lowest_mixture_of_other_formulas": [{"formula": "Fe", "share_of_atoms": 0.75}, {"formula": "Sb", "share_of_atoms": 0.25}], "energy_above_that_mixture_meV_per_atom": 150}, "structure": {"cell": {"a": 6.005}, "sites": [["Fe", "4a", 0, 0, 0], ["Fe", "8c", 0.25, 0.25, 0.25], ["Sb", "4b", 0.5, 0.5, 0.5]], "relaxed_in": "r²SCAN", "before_relaxation": {"source": "a calculated one from the Open Quantum Materials Database", "space_group": "Fm-3m", "cell": {"a": 5.964}, "sites": [["Fe", "4a", 0, 0, 0], ["Fe", "8c", 0.25, 0.25, 0.25], ["Sb", "4b", 0.5, 0.5, 0.5]]}}, "notes_on_the_results": {"notes": ["The formation energy is relative to ferromagnetic bcc Fe and rhombohedral Sb.", "Another structure of this formula, one from the Materials Project in space group P6_3/mmc, lies 77 meV per atom below the crystal. That structure has a formation energy of 0.072 eV per atom and 14.4 Å³ per atom, and is listed with 8 atoms in its primitive cell. On its own mesh of k-points, that structure's gap is zero in r²SCAN (a full calculation may find another magnetic order, and a gap that differs by about 1 eV).", "The relaxed crystal is itself among the listed phases, one built by analogy."]}, "run_times": {"relaxation_and_ground_state": ["The learned potential PET-OMat, first guess at the structure, which DFT may not use (4 atoms): 16 s on 4 vCPUs (AMD EPYC).", "r²SCAN single point, 18 runs: from 4 s (4 atoms, 6×6×6 k-mesh, spin-polarised) to 32 s (8 atoms, 810 k-points, spin-polarised) on 4 vCPUs (AMD EPYC), summing to 3.3 min.", "r²SCAN single point, 2 runs (16 atoms, spin-polarised): 12 s (256 k-points, light settings) and 19 s (392 k-points) on 16 vCPUs (AMD EPYC).", "r²SCAN relaxation (4 atoms, 9×9×9 k-mesh, spin-polarised, 6 steps): 13 s on 4 vCPUs (AMD EPYC).", "r²SCAN relaxation, 8 runs (spin-polarised): from 8 s (8 atoms, 392 k-points, 6 steps) to 59 s (16 atoms, 180 k-points, 19 steps) on 16 vCPUs (AMD EPYC), summing to 2.5 min.", "r²SCAN single point with band energies (4 atoms, 16×16×16 k-mesh, bands at 145 k-points, spin-polarised): 19 s on 4 vCPUs (AMD EPYC).", "r²SCAN single point with density of states (4 atoms, 14×14×14 k-mesh, spin-polarised): 16 s on 4 vCPUs (AMD EPYC).", "r²SCAN+SOC single point with density of states (4 atoms, 14×14×14 k-mesh): 16 s on 16 vCPUs (AMD EPYC).", "Together these used 70 vCPU-minutes."]}}